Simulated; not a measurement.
{"formula": "BiMnCl6", "space_group": "C2", "property": "band gap", "method": {"name": "HSE06, without phonons or spin–orbit coupling, but for the values that name the coupling", "program": "dft", "known_error": "In our tests on 44 magnetic insulators of 3d metals, HSE06 missed the measured gap, mostly an edge of absorption, by 0.7 eV on average, and was usually too wide."}, "notes": ["The least direct gap is taken within one spin.", "HSE06's band edges were sought on its k-mesh, at points where the ground state's bands lie at or near their edges, and where its own levels pointed to a narrower gap. So a place that symmetry doesn't fix is usually taken from those bands, and is only rough.", "HSE06 can hold up moments and open a false gap in a compound that is really a metal, as many with one d electron or a mixed valence are.", "That is with the moments along c, and is only an estimate, since a magnet's band edges may be other states in the two methods.", "Coordinates of k are in the reciprocal axes of the conventional cell.", "The remaining notes are on the crystal's structure and ground state.", "r²SCAN+U+rVV10 can choose the wrong magnetic order, or give one to a crystal that really has none."], "caution": "The crystal's structure or ground state is in some doubt; see the notes after the results.", "values": {"band_gap_eV": 1.59, "gap_type": "indirect", "valence_top_at": "zone-boundary point k = (0, 1, 0)", "conduction_bottom_at": "near k = (0.37, 0, −0.32)", "least_direct_gap_eV": 1.7, "least_direct_gap_at": "near k = (0.38, 0, −0.44)", "band_gap_with_spin_orbit_eV": 1.59, "sizes_of_the_largest_moments_within_atomic_spheres_μB": {"Mn": 3.73}}, "structure": {"cell": {"a": 6.484, "b": 11.581, "c": 6.069, "beta": 108.86}, "sites": [["Bi", "2a", 0, 0, 0], ["Mn", "2a", 0, 0.3246, 0], ["Cl", "4c", 0.2165, 0.3208, 0.77], ["Cl", "4c", 0.2281, 0.1701, 0.2526], ["Cl", "4c", 0.2298, 0.4712, 0.256]], "relaxed_in": "r²SCAN+U+rVV10 (U = 1.7 eV on Mn)", "starting_structure": "a calculated one from the Open Quantum Materials Database"}, "ground_state": {"method": "r²SCAN+U+rVV10", "program": "dft", "energy_above_hull_meV_per_atom": 31, "band_gap_eV": 0.55, "band_gap_with_spin_orbit_eV": 0.55, "magnetic_order": "ferromagnetic", "kind_of_order_is_decided_in_this_method": false}, "notes_on_the_results": {"notes": ["Both edges belong to the majority spin.", "Spin–orbit coupling doesn't change the gap in r²SCAN+U+rVV10 on this structure, and so is taken not to change HSE06's.", "The coupling changes the ground state's gap by at most a third, and on average narrows its direct gaps by under a third of the least one, so the bands are taken not to be inverted by it.", "The remaining notes are on the crystal's structure and ground state.", "The magnetic order is undecided, since the lowest states are too close to rank with confidence.", "The gap depends on the order: in r²SCAN+U+rVV10 and on the same k-points, another state, with opposed spins and no net moment, has a gap that is 0.11 eV wider."]}, "run_times": {"this_property": ["HSE06 single point with band energies (8 atoms, 36 k-points, bands at 9 k-points, spin-polarised): 56 s on 16 vCPUs (AMD EPYC)."]}}